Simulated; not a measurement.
{"material": "rock-salt MgO with 1 Ga for Mg and 1 Li for Mg in 16 formula units, in the lowest arrangement found, stress-free", "wanted": "its permittivity, soft modes and gap, as a capacitor's dielectric", "series": ["rock-salt MgO with 1 M for Mg and 1 Li for Mg in 16 formula units, in the lowest arrangement found, stress-free: M changes", "rock-salt MgO with n times 1 Ga for Mg and 1 Li for Mg, in the lowest arrangement found, stress-free: the share changes"], "method": "Plane-wave PAW DFT in VASP 6.6.1 (a patched build, r10), at 0 K and without spin, in a neutral periodic cell, Mg₁₄GaLiO₁₆. It has a cutoff of 600 eV, mostly the GW potentials, a correction for Pulay stress, and 16 k-points, moved a quarter of a step off Γ. The learned potential PET-MAD relaxed all 2 distinct arrangements of the added and missing atoms. It then searched for distortions from 35 shaken starts, and PBEsol relaxed its lowest minimum. Each functional relaxed the atoms and the lattice itself, and went on downhill wherever a vibration at Γ was unstable, alone or with a strain, whose stiffness was taken from the learned potential. So only distortions with this cell's period were tried. Force constants are by central differences: along all 93 directions in PBEsol, and along the soft and polar ones (9 in r²SCAN+rVV10 and 9 in the LDA) in the others, with PBEsol's between the rest. Optical permittivities and Born charges are by perturbation theory, which VASP doesn't have for meta-GGAs. So each permittivity that is labelled r²SCAN+rVV10 has that functional's structure and forces, but PBEsol's optical part and Born charges on that structure. For fields of 1 MV/cm, the atoms are relaxed at fixed strain under the field's forces on their zero-field Born charges, with the symmetry that the field leaves. Gaps are on a finer mesh through Γ. A hybrid's is for the r²SCAN+rVV10 structure, as PBEsol's gap there plus the hybrid's change from it on a coarse mesh. The dielectric-dependent hybrid is PBE0 with its share of exact exchange set to 1 over PBEsol's mean optical permittivity there. In r²SCAN+rVV10 the force on an atom of Ga has a numerical ripple as it crosses the real-space grid. That was measured by sliding the whole crystal rigidly, at one k-point, and taken off the force constants, though some of it remains in the structure and in the values in a field. ", "definitions": "Permittivities are relative and at fixed strain, for one domain with classical ions at 0 K, and have no part from moving walls, hopping defects or carriers. a, b and c are the conventional axes of the ideal rock-salt structure, as this cell deforms them. Where it shears them, values along a, b and c are along the three perpendicular directions that lie nearest to them. A mean is a third of the trace. A numerical range is for every force constant being 0.1 eV/Å² stiffer or softer, and a permittivity is given as over a value where a direction that carries a dipole is too flat to resolve. The permittivity between two fields is the change in electric displacement over the change in field, each applied to the relaxed cell. An axis's soft mode is the lowest transverse vibration that gives at least a tenth of the ions' permittivity along it, or else the one that gives most. Where several give about a tenth, a slight change in the forces can change which that is. A negative frequency is an imaginary one. A polar distortion is one that allows a polarisation which the ions on their ideal sites wouldn't, and may be only a dopant's off-centring. Shifts are from the nearest ideal sites, less the anions' mean shift. Their polarisation has no part from the electrons, and includes that of the atoms that move around a dopant or vacancy, which isn't ferroelectricity. Space groups hold within 0.012 Å, and coordinations are Hoppe's effective ones. A cell's framework is the bonds of the cations on Mg's sites, up to 1.3 times each one's mean length. The cell counts as its phase while it keeps most of the ideal framework's bonds, gains few others, and keeps roughly its shape, so it may be tilted, distorted, or rebuilt around a dopant.", "known_errors": ["Against measurements, where the first method is judged by marks that were set beforehand. In these checks alone, a cell with any polar distortion counts as having a 1/ε of 0, since none of the measured crystals is ferroelectric.", "1/ε of rock-salt oxides at room temperature, in r²SCAN+rVV10, PBEsol and the LDA: 4 values are off by a mean 20%, 32% and 29%, or with signs −18%, −32% and −27% (mark 20%). That passes.", "1/ε between undoped oxides or their axes, in r²SCAN+rVV10, PBEsol and the LDA: 20 changes are off by 23%, 24% and 26% of their mean size (mark 50%); the sign is right in 20, 20 and 20 of 20 (mark 80%). That passes. Scored again afterwards, with each polar cell's own permittivity: 20 changes are off by 24%, 26% and 26% of their mean size; the sign is right in 20, 19 and 20 of 20.", "1/ε with doping or alloying, in rutile, perovskites and MgO, where Al in rutile has only a sign, in r²SCAN+rVV10, PBEsol and the LDA: 7 changes are off by 132%, 122% and 136% of their mean size (mark 50%); the sign is right in 8, 5 and 7 of 10 (mark 80%). That misses. Scored again afterwards, with each polar cell's own permittivity: 7 changes are off by 62%, 72% and 63% of their mean size; the sign is right in 8, 6 and 7 of 10.", "The permittivity in a field has no check against measurements for such oxides.", "Undoped oxides' soft modes at room temperature, in r²SCAN+rVV10, PBEsol and the LDA: 11 values are off by a mean 17%, 27% and 15%, or with signs −14%, −27% and −9% (mark 15%). That misses.", "Undoped oxides' lattice constants at room temperature, in r²SCAN+rVV10, PBEsol and the LDA: 12 values are off by a mean 0.2%, 0.3% and 1.2%, or with signs −0.2%, −0.3% and −1.2% (mark 0.5%). That passes.", "Undoped oxides' optical permittivity, which for the first method is PBEsol's on its structure, in r²SCAN+rVV10, PBEsol and the LDA: 7 values are off by a mean 15%, 16% and 15%, or with signs 15%, 16% and 15% (mark 10%). That misses.", "Undoped oxides' gaps, mostly optical ones, in HSE06, the dielectric-dependent hybrid, r²SCAN+rVV10, PBEsol and the LDA: 18 values are off by a mean 8%, 6%, 29%, 42% and 40%, or with signs −2.6%, 3.0%, −29%, −42% and −40% (mark 10%); 11 changes are off by 38%, 20%, 38%, 48% and 43% of their mean size (mark 50%); the sign is right in 10, 11, 10, 9 and 10 of 11 (mark 80%). That passes.", "Measured films of about Mg₁₃Be₃O₁₆ have a permittivity of 18 (Lee and others), nearly twice MgO's, which this method misses: r²SCAN+rVV10 gives about 9.6, against MgO's 9.5.", "A finer k-mesh moved a soft mode's force constant by up to 0.1 eV/Å² in rutile, anatase and SrTiO₃, which is about 3% of a permittivity of 100, and 30% of one of 1,000. Equivalent axes can differ by as much. Four cases were repeated whole on finer meshes, which moved their gaps by under 1%.", "In the first 63 repeats in Quantum ESPRESSO, with other potentials, PBEsol's 1/ε differed by a median 3%. Soft crystals differed more: KTaO₃'s permittivity was about 330 here and 2,500 there, and BaO's 109 and 75.", "A doped cell is one arrangement, and not an average over them. So the arrangement, and the cell's shape, can decide the sign of a change, and of a trend with the share.", "The learned potential slightly favours polar forms. Of the first 135 cells that were searched again from another seed, two ended lower, by 1 and 4 meV per formula unit. "], "static_permittivity_along_a_b_c": {"r²SCAN+rVV10": [10.3, 10.3, 10.1], "PBEsol": [11.2, 11.2, 10.9], "LDA": [10.4, 10.4, 10.2]}, "mean_static_permittivity": {"r²SCAN+rVV10": 10.3, "PBEsol": 11.1, "LDA": 10.3}, "optical_permittivity_along_a_b_c": {"PBEsol on the r²SCAN+rVV10 structure": [3.24, 3.24, 3.24], "PBEsol": [3.26, 3.26, 3.26], "LDA": [3.19, 3.19, 3.19]}, "along b (the most polarisable axis in PBEsol)": {"static_permittivity's_numerical_range": {"r²SCAN+rVV10": [10.3, 10.4], "PBEsol": [11.1, 11.3], "LDA": [10.3, 10.4]}, "permittivity_between_fields_of_±1_MV_per_cm": {"r²SCAN+rVV10": 10.3, "PBEsol": 11.2, "LDA": 10.4}, "polarisation_gained_in_each_field_uC_per_cm2": {"r²SCAN+rVV10": [0.82, 0.82], "PBEsol": [0.9, 0.9], "LDA": [0.83, 0.83]}, "energy_stored_in_each_field_J_per_cm3": {"r²SCAN+rVV10": [0.41, 0.41], "PBEsol": [0.45, 0.45], "LDA": [0.41, 0.41]}}, "soft_mode_along_a_b_c_per_cm": {"r²SCAN+rVV10": [377, 377, 374], "PBEsol": [357, 357, 355], "LDA": [374, 374, 372]}, "its_share_of_the_ions'_permittivity": {"r²SCAN+rVV10": [0.18, 0.18, 0.2], "PBEsol": [0.18, 0.18, 0.26], "LDA": [0.15, 0.15, 0.18]}, "the_cell's_lowest_and_highest_optical_vibration_per_cm": {"PBEsol": [193, 590]}, "gap_eV": {"r²SCAN+rVV10": 5.43, "PBEsol": 4.41, "LDA": 4.78, "HSE06": 6.42, "dielectric-dependent hybrid": 7.78}, "dielectric-dependent_hybrid's_share_of_exact_exchange": 0.309, "space_group": {"r²SCAN+rVV10": "I4/mmm", "PBEsol": "I4/mmm", "LDA": "I4/mmm"}, "a_b_c_A": {"r²SCAN+rVV10": [4.178, 4.178, 4.182], "PBEsol": [4.202, 4.202, 4.205], "LDA": [4.153, 4.153, 4.157]}, "angles_deg": {"r²SCAN+rVV10": [90.0, 90.0, 90.0], "PBEsol": [90.0, 90.0, 90.0], "LDA": [90.0, 90.0, 90.0]}, "volume_per_formula_unit_A3": {"r²SCAN+rVV10": 18.25, "PBEsol": 18.56, "LDA": 17.92}, "mean_polar_shift_of_Mg_along_a_b_c_A": {"r²SCAN+rVV10": [0.0, 0.0, 0.0], "PBEsol": [0.0, 0.0, 0.0], "LDA": [0.0, 0.0, 0.0]}, "what_explains_them_in_r²SCAN+rVV10": {"by_element": {"Mg": {"mean_bond_A": 2.089, "shortest_bond_A": 2.043, "coordination": 6.0, "largest_shift_A": 0.05, "mean_PBEsol_born_charge_along_a_b_c_e": [1.97, 1.97, 1.96]}, "Li": {"mean_bond_A": 2.157, "shortest_bond_A": 2.135, "coordination": 5.9, "largest_shift_A": 0.0, "mean_PBEsol_born_charge_along_a_b_c_e": [1.08, 1.08, 1.2]}, "Ga": {"mean_bond_A": 2.013, "shortest_bond_A": 1.972, "coordination": 6.0, "largest_shift_A": 0.0, "mean_PBEsol_born_charge_along_a_b_c_e": [3.03, 3.03, 2.87]}, "O": {"largest_shift_A": 0.12, "mean_PBEsol_born_charge_along_a_b_c_e": [-1.98, -1.98, -1.97]}}, "framework's_bonds": {"ideal": 96, "lost": 0, "new": 0}, "valence_edge": {"over_the_mean_potential_at_the_oxygen_cores_eV": 121.35, "elements'_shares": {"O": 0.98}}, "conduction_edge": {"over_the_mean_potential_at_the_oxygen_cores_eV": 126.78}}, "changes": {"from": "rock-salt MgO, stress-free", "1000 over the mean static permittivity": {"r²SCAN+rVV10": -8.2, "PBEsol": -8.7, "LDA": -9.4, "methods_agree_on_the_sign": "yes"}, "the permittivity between fields of ±1 MV/cm along the most polarisable axis": {"r²SCAN+rVV10": 0.83, "PBEsol": 1.1, "LDA": 1.0, "methods_agree_on_the_sign": "yes"}, "the gap, in eV": {"r²SCAN+rVV10": -0.32, "PBEsol": -0.24, "LDA": -0.26, "HSE06": -0.24, "dielectric-dependent hybrid": -0.33, "methods_agree_on_the_sign": "yes"}}, "r²SCAN+rVV10_structure": {"cell_A": [[4.178, 4.178, 4.182], [4.178, 4.178, -4.182], [-4.178, 4.178, -4.182]], "fractional_positions": {"Mg": "0.2463 0.0044 0.7492; 0.9971 0.2537 0.2508; 0.0000 0.0000 0.0000; 0.2461 0.2539 0.9921; 0.0029 0.7463 0.7492; 0.4956 0.2537 0.7492; 0.2463 0.5029 0.2508; 0.2461 0.7461 0.5000; 0.7537 0.9956 0.2508; 0.7539 0.2539 0.5000; 0.7537 0.4971 0.7492; 0.5044 0.7463 0.2508; 0.5000 0.5000 0.0000; 0.7539 0.7461 0.0079", "Li": "0.0000 0.5000 0.5000", "Ga": "0.5000 0.0000 0.5000", "O": "0.0000 0.0000 0.5000; 0.0000 0.2445 0.7555; 0.0000 0.5000 0.0000; 0.5000 0.0000 0.0000; 0.2561 0.0000 0.2561; 0.5000 0.5000 0.5000; 0.0000 0.7555 0.2445; 0.2555 0.5000 0.7555; 0.2642 0.2358 0.5000; 0.5000 0.2439 0.2561; 0.7439 0.0000 0.7439; 0.5000 0.7561 0.7439; 0.2500 0.7500 0.0000; 0.7445 0.5000 0.2445; 0.7500 0.2500 0.0000; 0.7358 0.7642 0.5000"}}, "run_times": ["a search with the learned potential PET-MAD (32 atoms): 65 s on 16 vCPUs (Intel Xeon).", "PBEsol relaxation in VASP, 2 runs (32 atoms): 78 to 97 s each on 32 vCPUs (AMD EPYC, Intel Xeon).", "PBEsol forces on displaced atoms in VASP, 2 runs (32 atoms): 368 to 413 s each on 32 vCPUs (AMD EPYC, Intel Xeon).", "r²SCAN+rVV10 relaxation in VASP (32 atoms): 906 s on 32 vCPUs (Intel Xeon).", "PBEsol permittivity and Born charges by perturbation theory in VASP, 2 runs (32 atoms): 411 to 447 s each on 32 vCPUs (AMD EPYC, Intel Xeon).", "r²SCAN+rVV10 forces on displaced atoms in VASP, 4 runs (32 atoms): 353 to 589 s each on 32 vCPUs (Intel Xeon).", "r²SCAN+rVV10 forces on a crystal that slides across the grid in VASP (32 atoms): 320 s on 16 vCPUs (Intel Xeon).", "r²SCAN+rVV10 relaxation under constant forces in VASP (32 atoms): 533 s on 32 vCPUs (Intel Xeon).", "r²SCAN+rVV10 levels on a fine mesh in VASP (32 atoms): 211 s on 32 vCPUs (AMD EPYC).", "PBEsol relaxation under constant forces in VASP (32 atoms): 74 s on 32 vCPUs (Intel Xeon).", "PBEsol levels on a fine mesh in VASP, 2 runs (32 atoms): 67 to 78 s each on 32 vCPUs (AMD EPYC, Intel Xeon).", "LDA relaxation in VASP (32 atoms): 105 s on 32 vCPUs (Intel Xeon).", "LDA forces on displaced atoms in VASP, 2 runs (32 atoms): 70 to 236 s each on 32 vCPUs (Intel Xeon).", "LDA permittivity and Born charges by perturbation theory in VASP (32 atoms): 341 s on 32 vCPUs (AMD EPYC).", "LDA relaxation under constant forces in VASP (32 atoms): 73 s on 32 vCPUs (Intel Xeon).", "LDA levels on a fine mesh in VASP (32 atoms): 105 s on 32 vCPUs (AMD EPYC).", "HSE06 single point in VASP (32 atoms): 426 s on 32 vCPUs (AMD EPYC).", "dielectric-dependent hybrid single point in VASP (32 atoms): 356 s on 32 vCPUs (Intel Xeon)."]}